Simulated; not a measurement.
{"compound": "Lu(C17H29)2(BH4)", "formula": "C34H62BLu", "g_per_mol": 656.6, "ligands_with_charges_guessed_from_their_bond_lengths": {"C17H29": "CC(C)(C)c1cc(C(C)(C)C)[c-](C(C)(C)C)c1, bound by 5 C in the start", "BH4": "[BH4-], bound by 1 B and 2 H in the start"}, "crystal": "This packing is hypothetical. The start is the measured structure of Tm(C17H29)2(BH4) (at 150 K, Jaroschik et al., 2007, doi:10.1021/om700316a; COD 4073413), with its Tm replaced by Lu. A real crystal of the compound, if there is one, may pack or join in another way, which would probably make it less volatile. As it's used here, it's in C2/c and is made of molecules, with 2 C34H62BLu in a primitive cell.", "method": "Plane-wave PAW DFT in VASP 6.6.1, at 520 eV, without spin–orbit coupling. rev-vdW-DF2 relaxed the crystal, with its cell and in its starting symmetry unless a mode at Γ proved clearly unstable, and the free molecule. r²SCAN-D4, r²SCAN+rVV10 and, in all but the dearest crystals, PBE0-D4 are single points on those structures. The compound is taken to stay this crystal and to evaporate whole: melting, other crystal forms, the loss of a ligand and decomposition weren't calculated, so a value doesn't show that it can be sublimed. Each molecule is in a cube that keeps it over 9 Å from its images, with a dipole correction. The crystal's k-mesh is 2×2×1 for its energies, in a primitive cell of 9.5×9.5×19.9 Å, and repeats over at least 10.5 Å for its relaxation. PBE0's exact exchange is cut off at 7 Å in both phases. No larger or smaller molecule was tried in the vapour. Its vibrations weren't calculated, so it has no vapour pressure, and the crystal's stability is untested.", "known_errors": ["In a check against measurements, rev-vdW-DF2 met our marks for enthalpies and temperatures, but missed our mark for changes between like compounds. They're mostly halides, carbonyls, cyclopentadienyls and β-diketonates, with no amide or alkoxide. Some vibrations, single points and gases' shapes were redone after its first scores.", "On 69 measured crystals the enthalpy's mean error was 13% in rev-vdW-DF2, 13% in r²SCAN-D4, 19% in r²SCAN+rVV10 and 11% in PBE0-D4, with biases of +8%, +3%, +17% and +3%. Part of that is the measurements', as two of one compound differ by 13% on average, in the 39 that have several. In rev-vdW-DF2 the change between 92 like pairs was off by 14 kJ/mol (81% of its mean size), with the right sign in 40 of the 53 changes of 10 kJ/mol or more.", "On 29, the kelvins at which a measured pressure is reached were off by 8%, 12%, 8% and 12%, in that order of methods, and the pressures by a mean 1.0, 1.6, 1.0 and 1.7 powers of ten. For the 16 metal-organics, hypothetical packings included, log10 of the calculated pressure over the measured one averaged +1.2, +1.9, +0.1 and +2.4, and 9 M(acac)3's entropies of sublimation were 12 to 20% too high, which r²SCAN+rVV10's high enthalpies offset.", "Hypothetical packings were off by 24% in 25 enthalpies and 15% in 6 temperatures, in rev-vdW-DF2. The worst temperature, ZrBr4's, was off by -44%.", "A second DFT program, our DFT code, repeated 44 early crystals' static energies on the same structures. It differed by a mean 1.5% in r²SCAN+rVV10, but was always lower in rev-vdW-DF2: by 4 to 7% for compounds with carbon, and by up to 18% for halides.", "In small crystals, 680 eV (six tested) or finer grids (five) moved the static energies by 0.6% at most. Another 3 Å on the least vacuum and the mesh's least repeat (eleven) moved them by up to 0.3%, or 2% in SbI3. A larger cell for the vibrations moved six crystals' entropies by up to 1.6%, and their lowest optical modes by up to 7%, but in 39 whose first cell had forces of over 0.04 eV/Å it moved the entropy by up to 6%, and in 17 of those a low mode by 10 to 58%. ", "For a random 30 early molecules of over 35 atoms, a longer search of the gas's shapes, from another seed, gained at most 0.6 kJ/mol (0.3% of the static energy). "], "spin": {"net_unpaired_electrons": "0", "about": "No other spin of the crystal's own molecule was calculated. The 4f shell of Lu is held in the core, and isn't counted."}, "sublimation": [{"change": "Lu(C17H29)2(BH4), crystal → Lu(C17H29)2(BH4), gas", "static_energy_kJ_per_mol": {"rev-vdW-DF2": 164.8, "r²SCAN-D4": 133.6, "r²SCAN+rVV10": 164.5, "PBE0-D4": 126.6, "range": "38.2 kJ/mol, 26% of their mean size"}, "enthalpy_at_298_K_kJ_per_mol_guessed_as_2RT_less": {"rev-vdW-DF2": 159.9, "r²SCAN-D4": 128.7, "r²SCAN+rVV10": 159.5, "PBE0-D4": 121.7, "range": "38.2 kJ/mol, 27% of their mean size"}}], "parts_of_the_first_static_energy_kJ_per_mol": {"parting_the_rigid_molecules_in_rev-vdW-DF2": 172.7, "their_relaxing_in_the_gas_in_rev-vdW-DF2": -7.8, "the_D4_term_of_r²SCAN-D4": 105.1, "the_D4_term_of_PBE0-D4": 159.8}, "in_rev-vdW-DF2": {"mean_bonds_Å": {"relaxed_crystal": {"Lu–C": 2.622, "Lu–B": 2.586}, "gas": {"Lu–C": 2.613, "Lu–B": 2.598}}, "crystal": {"density_g_per_cm3": 1.358, "short_contacts_between_molecules_Å": {"H···H": 2.05, "B···H": 2.85, "C···H": 2.93}, "space_group": "C2/c", "hall_symbol": "-C 2yc", "cell_Å_and_degrees": [10.398, 15.968, 19.911, 90.0, 103.779, 90.0], "fractional_sites": "Lu 0.5000 0.8412 0.2500; C 0.7195 0.7200 0.1123; C 0.7516 0.8626 0.1677; C 0.6528 0.8486 0.0413; C 0.2224 0.9839 0.0769; C 0.1187 0.9276 0.1660; C 0.5822 0.3585 0.0490; C 0.6093 0.2127 0.1853; C 0.6829 0.1465 0.0860; C 0.8001 0.1165 0.2069; C 0.6610 0.8082 0.1124; C 0.1852 0.9012 0.1079; C 0.7303 0.1868 0.1585; C 0.4325 0.8714 0.1180; C 0.4607 0.7356 0.1505; C 0.5241 0.8045 0.1271; C 0.3091 0.8447 0.1308; C 0.3275 0.7578 0.1529; B 0.5000 0.0032 0.2500; H 0.6540 0.6800 0.0736; H 0.2346 0.1890 0.1629; H 0.3166 0.2231 0.0992; H 0.7202 0.9286 0.1631; H 0.8556 0.8598 0.1637; H 0.7508 0.8407 0.2203; H 0.5913 0.8108 0.9996; H 0.7528 0.8537 0.0318; H 0.6101 0.9121 0.0383; H 0.1323 0.0225 0.0610; H 0.2614 0.9731 0.0308; H 0.2956 0.0203 0.1148; H 0.1862 0.9666 0.2045; H 0.5300 0.4657 0.1437; H 0.5869 0.3744 0.1929; H 0.5357 0.3034 0.0662; H 0.6275 0.3384 0.0069; H 0.5025 0.4035 0.0275; H 0.6384 0.2380 0.2382; H 0.5473 0.1573 0.1872; H 0.5473 0.2594 0.1524; H 0.6390 0.1922 0.0458; H 0.6083 0.0975 0.0873; H 0.7671 0.1168 0.0706; H 0.8787 0.0855 0.1874; H 0.7264 0.0685 0.2112; H 0.8442 0.1401 0.2591; H 0.4521 0.9341 0.1016; H 0.5013 0.6728 0.1596; H 0.5385 0.0440 0.3021; H 0.4066 0.9568 0.2573"}, "gas": {"Lu(C17H29)2(BH4)": {"search": "The learned potential OrbMol-v2 relaxed 40 shaken starts, with any groups turned, and no other isomer tried. DFT relaxed the shape that it has in the crystal's start, and the potential's lowest. They ended within 0.3 kJ/mol.", "ligand_atoms_at_bonding_distance": "Lu has 1 B and 10 C and 2 H", "dipole_D": 3.56, "structure_Å": "Lu 0.421 -0.085 -0.177; C -2.909 -2.614 -1.712; C -0.480 -3.208 -1.935; C -1.765 -2.365 -3.914; C 0.173 3.165 2.861; C 2.087 2.884 1.260; C 2.346 2.248 3.670; C 1.579 1.572 -4.153; C 1.546 3.220 -2.325; C -0.283 3.178 -4.067; C -1.405 3.972 -0.761; C -3.250 2.903 -2.090; C -2.931 2.360 0.307; C 3.362 -2.566 2.079; C 1.534 -3.840 1.032; C 1.573 -3.437 3.526; C -1.693 -3.349 2.061; C -1.611 -1.925 4.130; C -2.880 -1.191 2.131; C -1.583 -2.240 -2.387; C 1.368 2.283 2.477; C 0.639 2.314 -3.178; C -2.174 2.665 -1.002; C 1.839 -2.813 2.138; C -1.589 -1.908 2.582; C -0.142 -0.089 -2.693; C -1.888 0.142 -1.277; C 1.796 -0.244 1.999; C -0.382 0.315 2.230; C -1.196 -0.802 -2.071; C 0.924 0.857 2.185; C -0.213 1.303 -2.375; C -1.323 1.455 -1.446; C 1.070 -1.476 2.015; C -0.335 -1.122 2.143; B 2.776 -0.559 -1.165; H -3.727 -1.960 -2.054; H -2.848 -2.539 -0.616; H -3.179 -3.653 -1.961; H 0.481 -2.979 -2.422; H -0.745 -4.252 -2.172; H -0.329 -3.147 -0.845; H -2.532 -1.661 -4.274; H -2.081 -3.388 -4.177; H -0.828 -2.149 -4.448; H -0.334 2.777 3.758; H -0.569 3.227 2.051; H 0.514 4.189 3.079; H 2.966 2.285 0.975; H 2.425 3.914 1.466; H 1.412 2.930 0.390; H 1.868 1.794 4.553; H 2.663 3.271 3.933; H 3.246 1.662 3.433; H 2.175 2.318 -4.702; H 1.015 0.987 -4.895; H 2.274 0.904 -3.626; H 2.316 2.623 -1.814; H 2.065 3.940 -2.979; H 0.996 3.796 -1.573; H -0.911 3.870 -3.495; H -0.944 2.537 -4.673; H 0.332 3.780 -4.755; H -0.610 3.842 -0.011; H -2.100 4.736 -0.377; H -0.952 4.377 -1.673; H -2.806 3.124 -3.069; H -3.898 3.749 -1.805; H -3.882 2.008 -2.203; H -3.627 1.515 0.208; H -3.529 3.240 0.594; H -2.238 2.139 1.130; H 3.878 -3.536 2.161; H 3.705 -1.936 2.914; H 3.667 -2.099 1.133; H 1.875 -3.466 0.055; H 2.082 -4.774 1.239; H 0.471 -4.091 0.958; H 0.545 -3.797 3.649; H 1.777 -2.705 4.323; H 2.245 -4.299 3.674; H -1.656 -3.386 0.963; H -2.659 -3.779 2.374; H -0.906 -4.003 2.453; H -0.723 -2.414 4.550; H -2.504 -2.461 4.492; H -1.644 -0.896 4.522; H -2.980 -0.186 2.565; H -3.753 -1.775 2.463; H -2.928 -1.100 1.038; H 0.599 -0.533 -3.350; H -2.794 -0.063 -0.714; H 2.874 -0.165 1.893; H -1.285 0.884 2.427; H 3.752 -0.734 -0.472; H 2.984 -0.621 -2.355; H 2.290 0.576 -0.890; H 1.898 -1.418 -0.867"}}}, "run_times": ["r²SCAN single point on a molecule, to choose its spin, in VASP (98 atoms): 116 s on 32 vCPUs (AMD EPYC).", "rev-vdW-DF2 relaxation of a crystal and its cell in VASP (196 atoms): 4,026 s on 16 vCPUs (AMD EPYC).", "single points on a crystal, up to r²SCAN+rVV10, in VASP (196 atoms): 1,535 s on 16 vCPUs (AMD EPYC).", "single points on a crystal, up to PBE0, in VASP (196 atoms): 30,501 s on 16 vCPUs (AMD EPYC).", "rev-vdW-DF2 single point on a molecule in its crystal's shape, in VASP (98 atoms): 239 s on 32 vCPUs (AMD EPYC).", "a search of a molecule's shapes, with the learned potential OrbMol-v2 (98 atoms): 899 s on 8 vCPUs (AMD EPYC).", "rev-vdW-DF2 relaxation of a molecule in VASP, 2 runs (98 atoms): 1,074 to 1,994 s each on 32 vCPUs (Intel Xeon).", "single points on a molecule, up to r²SCAN+rVV10, in VASP (98 atoms): 1,273 s on 32 vCPUs (AMD EPYC).", "single points on a molecule, up to PBE0, in VASP (98 atoms): 2,526 s on 32 vCPUs (AMD EPYC)."]}